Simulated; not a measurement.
{"formula": "Ti10Sn3Bi3", "space_group": "P-62m", "property": "magnetic ground state among collinear orders", "method": {"name": "r²SCAN", "program": "dft", "known_error": "On metals with no moment on V to Ni or in an f shell in our tests, it told rightly whether a magnet has a net moment or is an antiferromagnet in 4 of 7, gave moments to 7 of 18 that have no magnetic order, and made weak magnets' moments several times too large. Its competing phases and elements may have used any of our builds. Put on one zero, their energies agreed within 0.13 meV per atom in nine of ten, but about one magnetic run in fifty ended in another state."}, "notes": ["The moments are spins alone, and a site's is that within a sphere whose radius is about 0.4 of its atom's shortest bond.", "A label such as Ti1 counts that element's sites, in the structure's order.", "The values with spin–orbit coupling rest on a further run, with no atom moved and the spins started along c. All the others leave it out.", "The polarisation is averaged over about 0.1 eV."], "caution": "Some of these results are doubtful; see the notes after them.", "values": {"magnetic_order": "ferromagnetic", "kind_of_order_is_decided_in_this_method": false, "net_moment_μB_per_formula_unit": 2.66, "magnetisation_T": 0.099, "site_moments_μB": {"Ti1": 0.27, "Ti2": 0.5}, "spin_polarisation_at_fermi_level_percent": 6, "with_spin_orbit": {"sizes_of_spin_moments_μB": {"Ti": {"from": 0.03, "to": 0.51}}, "net_spin_moment_μB_per_formula_unit": 2.71}, "without_it_on_the_same_k_points": {"sizes_of_spin_moments_μB": {"Ti": {"from": 0.03, "to": 0.5}}, "net_spin_moment_μB_per_formula_unit": 2.67}, "list_of_orders": [{"order": "parallel spins", "energy_meV_per_magnetic_atom": 0}, {"order": "spins opposed in half of the Ti1–Ti2 pairs at 3.37 Å and half at 5.07 Å", "energy_meV_per_magnetic_atom": 3.7}, {"order": "spins opposed in none of the Ti1–Ti2 pairs at 3.37 Å and 2/3 at 5.07 Å", "energy_meV_per_magnetic_atom": 4.7}, {"order": "spins opposed in all of the Ti1–Ti2 pairs at 3.37 Å and none at 5.07 Å (0.2 to 0.5 μB on only 2/3 of the Ti)", "energy_meV_per_magnetic_atom": 15.7}]}, "structure": {"cell": {"a": 8.146, "c": 5.475}, "sites": [["Ti", "3f", 0.2602, 0, 0], ["Ti", "3g", 0.7846, 0, 0.5], ["Ti", "4h", "1/3", "2/3", 0.2403], ["Sn", "3f", 0.6212, 0, 0], ["Bi", "3g", 0.4014, 0, 0.5]], "relaxed_in": "r²SCAN", "starting_structure": "a calculated one from the Alexandria database"}, "ground_state": {"method": "r²SCAN", "program": "dft", "energy_above_hull_meV_per_atom": 53}, "notes_on_the_results": {"notes": ["By their coarse meshes of k-points, the list's energies can be several meV off.", "The magnetic order is undecided, since the lowest states are too close to rank with confidence. One of them has opposed spins and no net moment, and the values are for another. DFT often gives a metal weak moments that the real one lacks, so this one's may not be real.", "This is the lowest state found from 15 collinear starts. The list's distances and energies, per magnetic atom, are from rougher runs with fewer k-points, on the structure relaxed from parallel spins. With the full k-points, and relaxed only where that promised a gain, the best other state lies 3.7 meV per magnetic atom higher. The list leaves out the state without moments, which lies at +22. The atoms that count as magnetic here are 3/5 of the Ti."]}}